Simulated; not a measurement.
{"formula": "K2CeAg2Se4", "space_group": "C2/m", "property": "band gap", "method": {"name": "HSE06, without phonons or spin–orbit coupling, but for the values that name the coupling", "program": "dft", "known_error": "In our three tests on gaps that end in an empty f level, HSE06 without spin–orbit coupling lay 0 to 1.1 eV above the measured optical gap."}, "notes": ["The change that spin–orbit coupling makes to the gap is from HSE06 made self-consistent with it.", "Coordinates of k are in the reciprocal axes of the conventional cell.", "The remaining notes are on the crystal's structure and ground state.", "r²SCAN leaves the 4f electron of trivalent Ce at the Fermi level, which can make an insulator a metal. A partly filled 4f shell has several states in r²SCAN, and a calculation can end in one that is up to 0.1 eV per atom above the lowest."], "caution": "The crystal's structure or ground state is in some doubt; see the notes after the results.", "values": {"band_gap_eV": 1.1, "gap_type": "indirect", "valence_top_at": "Γ", "conduction_bottom_at": "zone-boundary point k = (0.5, 0.5, −0.5)", "least_direct_gap_eV": 1.38, "least_direct_gap_at": "zone-boundary point k = (1, 0, 0)", "band_gap_with_spin_orbit_eV": 1.01, "least_direct_gap_with_spin_orbit_eV": 1.27}, "structure": {"cell": {"a": 15.303, "b": 4.236, "c": 7.865, "beta": 110.47}, "sites": [["K", "4i", 0.1346, 0, 0.5714], ["Ag", "4i", 0.318, 0, 0.0139], ["Ce", "2a", 0, 0, 0], ["Se", "4i", 0.1968, 0, 0.2046], ["Se", "4i", 0.4901, 0, 0.2447]], "relaxed_in": "r²SCAN+rVV10", "starting_structure": "a calculated one from the Alexandria database"}, "ground_state": {"method": "r²SCAN+rVV10", "program": "dft", "energy_above_hull_meV_per_atom": 0, "band_gap_eV": 0.39, "magnetic_order": "none"}, "notes_on_the_results": {"notes": ["The remaining notes are on the crystal's structure and ground state.", "Its Ce comes out tetravalent, with no moment, which is doubtful in a compound without N, O, F or Cl: in our tests Ce was trivalent in all 30 such compounds that had a gap and a measured structure, though most of their formulas ask for that. So the real crystal, if it exists, may have moments on Ce, and then a narrower gap or none, whatever the method's usual error."]}, "run_times": {"this_property": ["HSE06 single point with band energies, 2 runs (9 atoms, bands at 4 k-points): 1.9 min (36 k-points) and 5.9 min (80 k-points) on 16 vCPUs (Intel Xeon).", "r²SCAN+SOC single point with band energies (9 atoms, 60 k-points, with a search for the band edges over many further k-points): 39 s on 16 vCPUs (Intel Xeon).", "HSE06+SOC single point with band energies (9 atoms, 36 k-points, bands at 1 k-point): 7.5 min on 32 vCPUs (Intel Xeon).", "r²SCAN single point, 2 runs (9 atoms): 12 s (48 k-points) and 33 s (200 k-points) on 4 vCPUs (Intel Xeon).", "r²SCAN single point with band energies (9 atoms, 108 k-points, bands at 179 k-points): 7 s on 16 vCPUs (AMD EPYC).", "r²SCAN single point with band energies (9 atoms, 108 k-points, bands at 27 k-points): 31 s on 4 vCPUs (Intel Xeon).", "Together these used 6.4 vCPU-hours."]}}